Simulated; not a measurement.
{"defect": "N in place of O", "place": "1.7 Å into the amorphous Al₂O₃ from interface 2, the N face, (000-1), of Al₀.₂₅Ga₀.₇₅N under Al₂O₃", "stack": "Al₂O₃ on Al₀.₂₅Ga₀.₇₅N(0001)", "series": ["N on the O site of amorphous Al₂O₃ in a stack of Al₂O₃ on Al₀.₂₅Ga₀.₇₅N(0001), by its depth at interface 2, the N face, (000-1), of Al₀.₂₅Ga₀.₇₅N under Al₂O₃"], "model": "The clean cell has 285 atoms and is 11.5 × 11.5 Å in the plane. It repeats 13 Å of Al₀.₂₅Ga₀.₇₅N and 11 Å of amorphous Al₂O₃, with no vacuum. The cell is a periodic stack of 13 Å of Al₀.₂₅Ga₀.₇₅N(0001), at GaN's r²SCAN lattice in the plane, and 11 Å of amorphous Al₂O₃, of about 3.2 g/cm³. The alloy's Al atoms lie at random, while its band edges are those of an ordered crystal. The channel's two faces have 12 N–Al, 10 Ga–O, 4 Al–O, 3 N–H and 1 Ga–H bonds. The film has just enough oxygen to close every shell. The learned potentials NEP89 and PET-MAD melted the film and cooled it over about 110 ps, with restraints that kept the faces' chosen bonds, the layers and a small dipole, and hindered its crystallising. It was chosen from several such quenches for a clean gap and a weak field in the channel, in r²SCAN, as Al₂O₃ on GaN(0001), whose elements were then changed. r²SCAN made and undid 24 defects in it, to let it settle, and relaxed its atoms and its period. A real interface has many local structures, and this is only one model. The disorder of so small a cell leaves a built-in field of about 0.6 V/nm in the film, in HSE06, which shifts its levels with depth. The Al₂O₃ has partly ordered, following the crystal, with its O in five planes, so it is no true glass, though its band edges are taken as the glass's.", "method": "Plane-wave PAW DFT in our DFT code, with waves that fade out about a cutoff of 510 eV and end at 561, the one k-point (¼, ¼, ¼) and 0.01 eV of Gaussian smearing. The meta-GGA r²SCAN and the screened hybrid HSE06 each relaxed all the atoms, at a fixed lattice. The learned potential PET-MAD, which knows no charge, relaxed 46 starts near this site and proposed 13 forms. Rough neutral single points, and then the relaxed states' orbitals, suggested which charges could be stable with the Fermi level between about -0.9 and 4.5 eV on HSE06's scale below. No charge past ±4 was tried, nor past ±2 in a cell that differs from the clean one only by an O atom or an added H. This case is an exception, as its search went on to +5. r²SCAN relaxed the likeliest forms, and some that were built by rule, with the charge +5, +4, +3, +2, +1, 0 or −1. In each charge that it held, it also relaxed any new form among the lowest two that another learned potential found from those forms and 32 or more distortions. That search had two rounds, whose starts and forms are counted together, repeats included. The second had more and other distortions, and handed up to twice as many forms to r²SCAN. There were also starts with the guest bonded to nearby O atoms, as nitrite, sulfite or selenite, and with any H of its own as a proton beside it. HSE06 relaxed the lowest of them and further starts, with the charge +5, +4, +3, +2, +1, 0 or −1. Each charge's lowest state was then solved again, in every functional, with a free spin and a search for lower electronic states. A charge counts only if it stays at the defect. Its periodic images are removed by this study's own solution of Komsa and Pasquarello's model, with a Gaussian charge and a fitted dipole between layers of calculated permittivity, lined up at the far atoms. As a check, HSE06 relaxed each state again in a cell of twice the area, without that search. A layer's band edges are calculated apart, in the same functional on a k-mesh, and lined up by the potential at its inner atoms. They are the bulk material's, and lack a thin layer's confinement, though a monolayer's are those of the lone sheet. A crystal's have r²SCAN's shift from spin–orbit coupling, which nothing else has, and a glass's lie in the tails of its bands. No energy has vibrations or temperature.", "known_errors": "Against 10 measured levels of dangling bonds at Si and SiC under SiO₂, HSE06 was 0.58 eV off on average (28% of the gap). That failed our check, as it did no better between like cases than predicting no change. On Si its +1/0 levels were on average 0.31 eV too low (28%), and its 0/−1 levels 0.13 eV too high (12%). On SiC those of a C adatom over a second-layer C, which may not be the measured centre, were 2.01 eV too high (62%). On the hollow site, which was tried afterwards, its +1/0 level was 0.43 eV too low (13%), and its 0/−1 level 0.92 eV too high (28%). Against 46 measured levels of main-group defects in bulk crystals, placed in the middle of such stacks' channels, HSE06 gave a value for 43, and was 0.13 eV off on average (7% of the gap). That missed our marks, but beat predicting no change between like cases. Against 24 measured levels of transition metals placed likewise, HSE06 was 0.18 eV off on average (13% of the gap). That passed our check. Against 9 measured levels in insulators, which are less surely assigned, HSE06 gave a value for 7, and was 0.54 eV off on average (8% of the insulator's calculated gap), mostly too low. That missed our marks, but beat predicting no change between like cases. Against 36 measured valence offsets at insulators, HSE06 was 0.73 eV off on average (36% of their size), mostly too low. That missed our marks, but beat predicting no change between like cases. HSE06's isotropic hyperfine couplings were a median of 22% from 9 measured ones. That missed our marks, but beat predicting no change between like cases. This stack's HSE06 barrier for holes from Al₀.₂₅Ga₀.₇₅N into amorphous Al₂O₃, at its (0001) face, is 0.77 eV (77%) under the median of 2 laboratories' measurements. This stack's HSE06 barrier for electrons from Al₀.₂₅Ga₀.₇₅N into amorphous Al₂O₃, at its (0001) face, is 0.64 eV (30%) under one laboratory's measurement. A 4×4 k-mesh moved r²SCAN's formation energies of seven defects by up to 0.03 eV (about 1%) in a stack on Si that is 12 Å wide, and a Si vacancy's by 0.18 eV (about 5%) in one of 11 Å. The search for forms had one round unless the method says two, and it can miss a lower one, above all in a glass. After one round, a harder search put some charge over 0.1 eV lower in r²SCAN in 18 of 70 random defects, by 0.55 eV on average (19% of those formation energies) and up to 1.3. After two, a third round did so in 8 of 50 others, by 0.47 eV on average (23% of those formation energies) and up to 1.0. A state with fewer than two unpaired electrons had our DFT code's light search for lower electronic states, and its standard one lowered none of 180 such states. In 139 defects, VASP's r²SCAN levels on the same structures differed by 0.02 eV on average (0.8% of the first layer's HSE06 gap).", "notes": ["In HSE06 the search found a lower electronic state for charge +3, whose energy is given without a relaxation of its own.", "In HSE06 these atoms have left their sites in the clean stack, by up to 1.9 Å: in charge +4 and +3, O193 and Al248; in charge +2, O193. The energies and levels of such a charge include that rearrangement.", "In HSE06's charge +4 the stack has rebonded well beyond the defect, and an atom over 5 Å away has moved by over 1 Å. Its energy and levels include that rearrangement.", "In HSE06's charge −1 one of the stack's own H atoms has left its bond (N1–H166), which makes another defect. Its energy and levels include that reaction.", "The starts as nitrite, in charge +5, lay too high to count or didn't keep that charge at the defect, in HSE06 too.", "A cell of twice the area moves HSE06's energy of charge +3 by +0.50 eV and +2 by +0.24 eV, so the values aren't converged to better than that.", "In HSE06's charge +4 the atoms that have moved or rebonded reach nearly or right across the cell, so that form may need its own periodic images. ", "The defect may have further levels in its own layer's wider gap, since a charge whose orbital lies in the bands of Al₀.₂₅Ga₀.₇₅N can't be kept on it here.", "A level within about 1 eV of an edge of amorphous Al₂O₃ may be that of a carrier which the glass traps by itself, beside the defect.", "At a level outside the gap of Al₀.₂₅Ga₀.₇₅N, one of the two charges would in time give its carrier to those bands. It stays at the defect here, since this thin cell's gap is wider or its own atoms hold it.", "In TASK charge +3 has another spin than in HSE06."], "conventions": "Edges, levels and orbitals count from each functional's own valence edge of Al₀.₂₅Ga₀.₇₅N, where that layer comes nearest to the defect. A formation energy has the Fermi level there, and exchanges atoms with N₂ molecules and O₂ molecules. Atoms keep their numbers in the clean stack. The near atoms' places count from the defect's centre, with z across the layers. Each is at its periodic image nearest that, so a bond may cross the cell's edge. An IAO charge is an atom's charge in our DFT code's intrinsic atomic orbitals. A distortion includes any shift of whole layers against each other, which so small a cell can exaggerate.", "the_site_in_the_clean_stack_in_HSE06": {"atoms": [{"atom": "O254", "bonds_angstrom": ["Al 1.831", "Al 1.843", "Al 1.937"], "bond_angles_degrees": [105.1, 115.8, 124.3], "iao_charge": -0.89}]}, "band_edges_eV": {"HSE06": {"Al₀.₂₅Ga₀.₇₅N": {"valence": 0.0, "conduction": 3.71}, "amorphous Al₂O₃": {"valence": -0.89, "conduction": 4.55}}, "HISS": {"Al₀.₂₅Ga₀.₇₅N": {"valence": 0.0, "conduction": 4.6}, "amorphous Al₂O₃": {"valence": -1.13, "conduction": 5.38}}, "TASK": {"Al₀.₂₅Ga₀.₇₅N": {"valence": 0.0, "conduction": 3.67}, "amorphous Al₂O₃": {"valence": -0.7, "conduction": 5.42}}, "r²SCAN": {"Al₀.₂₅Ga₀.₇₅N": {"valence": 0.0, "conduction": 2.89}, "amorphous Al₂O₃": {"valence": -0.63, "conduction": 3.74}}, "G₀W₀ from HSE06, in the bulk crystal, on HSE06's scale, with no like correction to the defect's levels": {"known_error": "G₀W₀'s edges aren't shown to be better than the hybrids'. It has no vertex terms or vibrations, its gap of Si is 1.41 eV, or 26% over the 1.12 measured at room temperature, and a start from r²SCAN made seven crystals' gaps 6 to 15% narrower.", "Al₀.₂₅Ga₀.₇₅N": {"valence": -0.83, "conduction": 3.65}}}, "lowest held charges as the Fermi level rises through the gap of Al₀.₂₅Ga₀.₇₅N": {"HSE06": ["+2", "0", "−1"], "HISS": ["+3", "+2", "0", "−1"], "TASK": ["0", "−1"], "r²SCAN": ["+2", "0", "−1"]}, "charge_transition_levels": [{"charges": "+4/+3", "eV": {"HSE06": -0.7, "HISS": -0.36, "TASK": -1.97}, "against Al₀.₂₅Ga₀.₇₅N": {"under the valence edge": ["HSE06", "HISS", "TASK"]}, "in_HSE06": {"both_charges_can_be_the_lowest": true, "mass_weighted_distortion_angstrom_root_u": 12.1, "note": "The two charges differ in their bonds, so the distortion and any relaxation energy include that rebonding, which may have a barrier.", "from the edges of Al₀.₂₅Ga₀.₇₅N, eV": {"over_valence": -0.7, "under_conduction": 4.41}, "from the edges of amorphous Al₂O₃, eV": {"over_valence": 0.19, "under_conduction": 5.24}, "at the fixed atoms of charge +4": {"vertical_level_eV": 2.3, "relaxation_energy_eV": 3.0}}}, {"charges": "+3/+2", "eV": {"HSE06": -0.02, "HISS": 0.27, "TASK": -0.55}, "against Al₀.₂₅Ga₀.₇₅N": {"under the valence edge": ["HSE06", "TASK"], "in the gap": ["HISS"]}, "in_HSE06": {"both_charges_can_be_the_lowest": true, "mass_weighted_distortion_angstrom_root_u": 6.8, "note": "The two charges differ in their bonds, so the distortion and any relaxation energy include that rebonding, which may have a barrier.", "from the edges of Al₀.₂₅Ga₀.₇₅N, eV": {"over_valence": -0.02, "under_conduction": 3.74}, "from the edges of amorphous Al₂O₃, eV": {"over_valence": 0.87, "under_conduction": 4.57}, "at the fixed atoms of charge +3": {"vertical_level_eV": 1.96, "relaxation_energy_eV": 1.98}, "eV in a cell of twice the area": -0.27}}, {"charges": "+2/+1", "eV": {"HSE06": 1.15, "HISS": 1.55, "TASK": 0.37, "r²SCAN": 0.52}, "against Al₀.₂₅Ga₀.₇₅N": {"in the gap": ["HSE06", "HISS", "TASK", "r²SCAN"]}, "in_HSE06": {"both_charges_can_be_the_lowest": false, "mass_weighted_distortion_angstrom_root_u": 7.7, "note": "The two charges differ in their bonds, so the distortion and any relaxation energy include that rebonding, which may have a barrier.", "note_on_the_distortion": "Its largest move is O185's, about 6 Å from the defect, and may be a rearrangement of the stack's own. The atoms within 5 Å of the defect give 3.9 Å√u.", "from the edges of Al₀.₂₅Ga₀.₇₅N, eV": {"over_valence": 1.15, "under_conduction": 2.57}, "from the edges of amorphous Al₂O₃, eV": {"over_valence": 2.04, "under_conduction": 3.4}, "at the fixed atoms of charge +2": {"vertical_level_eV": 2.82, "relaxation_energy_eV": 1.67}, "at the fixed atoms of charge +1": {"vertical_level_eV": -0.25, "relaxation_energy_eV": 1.4}, "eV in a cell of twice the area": 0.88}}, {"charges": "+2/0", "eV": {"HSE06": 0.8, "HISS": 1.16, "TASK": -0.01, "r²SCAN": 0.11}, "against Al₀.₂₅Ga₀.₇₅N": {"in the gap": ["HSE06", "HISS", "r²SCAN"], "under the valence edge": ["TASK"]}, "in_HSE06": {"both_charges_can_be_the_lowest": true, "mass_weighted_distortion_angstrom_root_u": 12.1, "note": "The two charges differ in their bonds, so the distortion and any relaxation energy include that rebonding, which may have a barrier.", "from the edges of Al₀.₂₅Ga₀.₇₅N, eV": {"over_valence": 0.8, "under_conduction": 2.92}, "from the edges of amorphous Al₂O₃, eV": {"over_valence": 1.69, "under_conduction": 3.75}, "eV in a cell of twice the area": 0.68}}, {"charges": "+1/0", "eV": {"HSE06": 0.45, "HISS": 0.77, "TASK": -0.4, "r²SCAN": -0.31}, "against Al₀.₂₅Ga₀.₇₅N": {"in the gap": ["HSE06", "HISS"], "under the valence edge": ["TASK", "r²SCAN"]}, "in_HSE06": {"both_charges_can_be_the_lowest": false, "mass_weighted_distortion_angstrom_root_u": 8.4, "note": "The two charges differ in their bonds, so the distortion and any relaxation energy include that rebonding, which may have a barrier.", "from the edges of Al₀.₂₅Ga₀.₇₅N, eV": {"over_valence": 0.45, "under_conduction": 3.27}, "from the edges of amorphous Al₂O₃, eV": {"over_valence": 1.34, "under_conduction": 4.1}, "eV in a cell of twice the area": 0.48}}, {"charges": "0/−1", "eV": {"HSE06": 1.35, "HISS": 1.84, "TASK": 0.67, "r²SCAN": 0.78}, "against Al₀.₂₅Ga₀.₇₅N": {"in the gap": ["HSE06", "HISS", "TASK", "r²SCAN"]}, "in_HSE06": {"both_charges_can_be_the_lowest": true, "mass_weighted_distortion_angstrom_root_u": 2.5, "note": "The two charges differ in their bonds, so the distortion and any relaxation energy include that rebonding, which may have a barrier.", "from the edges of Al₀.₂₅Ga₀.₇₅N, eV": {"over_valence": 1.35, "under_conduction": 2.37}, "from the edges of amorphous Al₂O₃, eV": {"over_valence": 2.24, "under_conduction": 3.2}, "at the fixed atoms of charge 0": {"vertical_level_eV": 2.77, "relaxation_energy_eV": 1.42}, "at the fixed atoms of charge −1": {"vertical_level_eV": 0.62, "relaxation_energy_eV": 0.72}, "eV in a cell of twice the area": 1.38}}], "U = E(q+1) + E(q−1) − 2E(q), in eV, by q": {"+3": {"HSE06": 0.67, "HISS": 0.63, "TASK": 1.42}, "+2": {"HSE06": 1.17, "HISS": 1.28, "TASK": 0.92}, "+1": {"HSE06": -0.7, "HISS": -0.78, "TASK": -0.76, "r²SCAN": -0.83}, "0": {"HSE06": 0.9, "HISS": 1.07, "TASK": 1.07, "r²SCAN": 1.08}}, "charge_states": [{"charge": "+4", "formation_energy_eV": {"HSE06": 4.31, "HISS": 3.0}, "in_HSE06": {"net_spin_moment_mu_B": 1, "atoms": [{"atom": "N286", "bonds_angstrom": {"O193": 1.282, "O221": 1.373, "Al188": 1.922}, "bond_angles_degrees": [101.8, 113.6, 139.2], "iao_charge": 0.14}, {"atom": "Al173", "bonds_angstrom": {"O265": 1.76, "O172": 1.781, "O201": 1.815, "O221": 2.029, "O243": 2.089}, "iao_charge": 1.33, "iao_charge_in_the_clean_stack": 1.31}, {"atom": "O263", "bonds_angstrom": {"Al248": 1.638, "Al252": 1.702}, "bond_angles_degrees": [172.7], "iao_charge": -0.93, "iao_charge_in_the_clean_stack": -0.89}, {"atom": "O185", "bonds_angstrom": {"Al204": 1.829, "Al262": 1.855, "Al236": 1.951}, "bond_angles_degrees": [96.6, 129.4, 129.5], "iao_charge": -0.88, "iao_charge_in_the_clean_stack": -0.91}, {"atom": "Al255", "bonds_angstrom": {"O246": 1.715, "O177": 1.793, "O175": 1.804, "O232": 1.817}, "bond_angles_degrees": [85.0, 95.8, 102.3, 109.2, 110.1, 142.7], "iao_charge": 1.37, "iao_charge_in_the_clean_stack": 1.32}, {"atom": "Al188", "bonds_angstrom": {"O243": 1.802, "N2": 1.805, "O249": 1.835, "N286": 1.922}, "bond_angles_degrees": [87.4, 98.0, 109.5, 115.5, 120.3, 120.5], "iao_charge": 1.22, "iao_charge_in_the_clean_stack": 1.25}, {"atom": "O221", "bonds_angstrom": {"N286": 1.373, "Al248": 1.819, "Al173": 2.029}, "bond_angles_degrees": [104.6, 125.8, 127.6], "iao_charge": -0.48, "iao_charge_in_the_clean_stack": -0.86}, {"atom": "O193", "bonds_angstrom": {"N286": 1.282, "Al220": 1.927}, "bond_angles_degrees": [119.4], "iao_charge": -0.39, "iao_charge_in_the_clean_stack": -0.91}], "new_bonds_angstrom": {"Al173–O243": 2.09, "O177–Al218": 1.85, "O185–Al236": 1.95, "Al188–N286": 1.92, "O193–Al220": 1.93, "O193–N286": 1.28, "Al204–O267": 2.2, "O221–N286": 1.37, "Al248–O274": 1.8}, "broken_bonds_angstrom": {"Al173–O263": 3.29, "O185–Al255": 2.93, "Al188–O221": 2.58, "O193–Al240": 3.21, "O193–Al244": 2.83, "O193–Al248": 3.09, "Al194–O221": 3.26, "Al196–O234": 3.02, "Al203–O237": 2.34, "Al218–O274": 3.64, "O267–Al275": 2.67}, "largest_move_of_a_host_atom_angstrom": {"within 5 Å": 1.86, "beyond": 1.07}, "hirshfeld_spins": {"N286": 0.53, "O193": 0.24, "O221": 0.12}, "hyperfine_couplings_MHz": [{"atom": "N286", "isotope": "N-14", "isotropic": 47.6, "principal_values": [9.5, 10.9, 122.5]}, {"atom": "O193", "isotope": "O-17", "isotropic": -30.8, "principal_values": [-119.9, 12.5, 14.9]}, {"atom": "O221", "isotope": "O-17", "isotropic": -21.5, "principal_values": [-65.9, -0.4, 1.8]}, {"atom": "Al220", "isotope": "Al-27", "isotropic": 16.7, "principal_values": [14.3, 14.5, 21.4]}], "localised_orbitals": [{"eV": 1.59, "spin": "down", "filling": 0.0, "share_on_the_near_atoms": 0.96, "largest_shares": {"N286": 0.51, "O193": 0.22, "O221": 0.11}}], "included_correction_for_periodic_images_eV": 1.32, "near_atoms_angstrom": {"O193": [-0.71, -0.07, -0.28], "N286": [0.33, 0.69, -0.2], "O221": [0.74, 1.18, -1.42], "Al220": [-0.72, -1.74, 0.68], "Al188": [1.91, 0.88, 0.86], "O242": [0.99, -2.22, 0.25], "H166": [-1.54, 1.61, 1.73], "O249": [2.93, -0.4, 0.03], "N5": [-0.62, -1.46, 2.57], "O282": [-0.91, -2.69, -1.03], "Al248": [0.75, 0.26, -2.99], "O281": [0.35, -1.42, -2.84], "Al273": [0.86, -2.7, -1.52], "N2": [1.66, 0.83, 2.65], "O243": [1.98, 2.6, 0.31], "O269": [-2.53, -2.02, 0.67], "Al222": [2.61, -2.12, 0.88], "Al173": [1.91, 2.8, -1.77], "O263": [-0.12, 1.32, -3.89], "O172": [0.57, 3.96, -1.77], "O201": [2.25, 2.67, -3.55], "O265": [3.44, 3.54, -1.33], "Al252": [-1.19, 2.3, -4.77], "Al236": [-5.04, -1.86, -1.77], "O185": [-4.48, -2.49, -3.53], "Al262": [-3.13, -3.68, -3.98], "O175": [4.15, -3.38, -3.81], "Al204": [-4.56, -1.64, -5.15], "O177": [3.59, -4.32, -5.98], "Al255": [5.15, -4.09, -5.14], "O232": [5.66, -2.61, -6.07], "O246": [-5.29, -5.4, -5.51]}}}, {"charge": "+3", "formation_energy_eV": {"HSE06": 3.61, "HISS": 2.64}, "in_HSE06": {"net_spin_moment_mu_B": 0, "atoms": [{"atom": "N286", "bonds_angstrom": {"O193": 1.209, "Al220": 2.008, "Al188": 2.048}, "bond_angles_degrees": [116.5, 121.3, 121.9], "iao_charge": -0.13}, {"atom": "Al173", "bonds_angstrom": {"O265": 1.766, "O201": 1.811, "O172": 1.85, "O221": 1.883, "O243": 2.2}, "iao_charge": 1.33, "iao_charge_in_the_clean_stack": 1.31}, {"atom": "O263", "bonds_angstrom": {"Al248": 1.677, "Al252": 1.755}, "bond_angles_degrees": [154.9], "iao_charge": -0.91, "iao_charge_in_the_clean_stack": -0.89}, {"atom": "O185", "bonds_angstrom": {"Al204": 1.834, "Al262": 1.867, "Al236": 1.952}, "bond_angles_degrees": [95.4, 129.8, 130.7], "iao_charge": -0.88, "iao_charge_in_the_clean_stack": -0.91}, {"atom": "Al255", "bonds_angstrom": {"O177": 1.714, "O246": 1.742, "O175": 1.82, "O232": 1.823}, "bond_angles_degrees": [97.2, 97.4, 102.5, 104.2, 106.9, 141.0], "iao_charge": 1.36, "iao_charge_in_the_clean_stack": 1.32}, {"atom": "Al188", "bonds_angstrom": {"O243": 1.8, "O249": 1.844, "N2": 1.857, "N286": 2.048}, "bond_angles_degrees": [102.2, 104.4, 106.1, 107.3, 109.4, 125.2], "iao_charge": 1.23, "iao_charge_in_the_clean_stack": 1.25}, {"atom": "O221", "bonds_angstrom": {"Al248": 1.824, "Al194": 1.838, "Al173": 1.883}, "bond_angles_degrees": [101.1, 105.1, 139.7], "iao_charge": -0.87, "iao_charge_in_the_clean_stack": -0.86}, {"atom": "O193", "bonds_angstrom": {"N286": 1.209}, "iao_charge": -0.14, "iao_charge_in_the_clean_stack": -0.91}], "new_bonds_angstrom": {"Al173–O243": 2.2, "O185–Al236": 1.95, "Al188–N286": 2.05, "O193–N286": 1.21, "Al204–O267": 2.21, "Al220–N286": 2.01, "Al248–O274": 1.83}, "broken_bonds_angstrom": {"Al173–O263": 2.93, "O185–Al255": 2.97, "Al188–O221": 2.45, "O193–Al240": 3.56, "O193–Al244": 2.7, "O193–Al248": 3.05, "Al194–O274": 2.66, "Al196–O234": 2.84, "Al203–O237": 2.33, "O267–Al275": 2.58}, "largest_move_of_a_host_atom_angstrom": {"within 5 Å": 1.85, "beyond": 0.73}, "localised_orbitals": [{"eV": 1.35, "spin": "up", "filling": 0.0, "share_on_the_near_atoms": 0.96, "largest_shares": {"N286": 0.48, "O193": 0.37}}, {"eV": 1.37, "spin": "down", "filling": 0.0, "share_on_the_near_atoms": 0.96, "largest_shares": {"N286": 0.47, "O193": 0.38}}], "included_correction_for_periodic_images_eV": 0.81, "near_atoms_angstrom": {"N286": [-0.07, 0.01, 0.2], "O193": [-0.72, 0.69, -0.56], "Al188": [1.75, 0.76, 0.76], "Al220": [-0.68, -1.82, 0.77], "O242": [1.01, -2.37, 0.33], "O221": [2.07, 0.78, -1.67], "H166": [-1.59, 1.61, 1.73], "O282": [-0.9, -2.65, -0.97], "O281": [0.3, -1.34, -2.71], "O249": [2.99, -0.53, 0.33], "N5": [-0.63, -1.51, 2.64], "O243": [1.85, 2.5, 0.29], "N2": [1.61, 0.8, 2.61], "Al273": [0.87, -2.68, -1.47], "Al248": [0.99, 0.22, -3.03], "O269": [-2.53, -2.0, 0.7], "Al222": [2.62, -2.2, 1.0], "Al194": [3.3, -0.57, -1.45], "O263": [-0.11, 1.4, -3.5], "Al173": [2.01, 2.65, -1.9], "O172": [0.61, 3.85, -1.77], "O201": [2.27, 2.6, -3.69], "O265": [3.42, 3.55, -1.34], "Al252": [-1.09, 2.29, -4.65], "Al236": [-5.09, -1.8, -1.77], "O185": [-4.48, -2.44, -3.51], "Al262": [-3.11, -3.63, -3.95], "O175": [4.08, -3.17, -3.83], "Al204": [-4.54, -1.62, -5.15], "Al255": [5.06, -4.01, -5.11], "O177": [3.76, -4.4, -6.15], "O232": [5.72, -2.62, -6.08], "O246": [-5.23, -5.27, -5.3]}}, "change of HSE06's formation energy in a cell of twice the area, eV": 0.5, "higher_forms_without_the_electronic_search": {"HSE06": [{"eV_higher": 0.1, "net_spin_moment_mu_B": 2, "new_bonds_angstrom": {"Al173–O243": 2.23, "O185–Al236": 1.95, "Al188–N286": 2.03, "O193–N286": 1.22, "Al204–O267": 2.21, "Al220–N286": 2.1, "Al248–O274": 1.84}, "broken_bonds_angstrom": {"Al173–O263": 2.92, "O185–Al255": 2.97, "Al188–O221": 2.47, "O193–Al240": 3.31, "O193–Al244": 2.65, "O193–Al248": 2.93, "Al194–O274": 2.65, "Al196–O234": 2.85, "Al203–O237": 2.37, "O267–Al275": 2.59}}]}}, {"charge": "+2", "formation_energy_eV": {"HSE06": 3.59, "HISS": 2.91, "r²SCAN": 4.95}, "in_HSE06": {"net_spin_moment_mu_B": 1, "atoms": [{"atom": "N286", "bonds_angstrom": {"O193": 1.347, "Al220": 1.934, "Al188": 2.0}, "bond_angles_degrees": [114.3, 119.5, 122.0], "iao_charge": -0.34}, {"atom": "Al173", "bonds_angstrom": {"O265": 1.761, "O201": 1.792, "O172": 1.838, "O221": 1.844, "O243": 2.256}, "iao_charge": 1.32, "iao_charge_in_the_clean_stack": 1.31}, {"atom": "O263", "bonds_angstrom": {"Al248": 1.654, "Al252": 1.73}, "bond_angles_degrees": [162.7], "iao_charge": -0.92, "iao_charge_in_the_clean_stack": -0.89}, {"atom": "O185", "bonds_angstrom": {"Al204": 1.818, "Al262": 1.861, "Al236": 2.03}, "bond_angles_degrees": [96.8, 126.3, 133.0], "iao_charge": -0.88, "iao_charge_in_the_clean_stack": -0.91}, {"atom": "Al255", "bonds_angstrom": {"O177": 1.717, "O246": 1.737, "O175": 1.797, "O232": 1.829}, "bond_angles_degrees": [97.1, 97.8, 103.1, 103.7, 107.1, 140.5], "iao_charge": 1.35, "iao_charge_in_the_clean_stack": 1.32}, {"atom": "O193", "bonds_angstrom": {"N286": 1.347, "Al248": 1.829}, "bond_angles_degrees": [110.3], "iao_charge": -0.43, "iao_charge_in_the_clean_stack": -0.91}, {"atom": "Al240", "bonds_angstrom": {"O282": 1.746, "O266": 1.754, "O170": 1.774, "O237": 1.81}, "bond_angles_degrees": [89.3, 89.9, 107.7, 117.6, 119.9, 124.2], "iao_charge": 1.35, "iao_charge_in_the_clean_stack": 1.33}, {"atom": "Al244", "bonds_angstrom": {"O277": 1.741, "O210": 1.756, "O258": 1.762, "O266": 1.809}, "bond_angles_degrees": [87.8, 97.5, 102.2, 105.5, 110.4, 148.0], "iao_charge": 1.36, "iao_charge_in_the_clean_stack": 1.33}], "new_bonds_angstrom": {"Al173–O243": 2.26, "O185–Al236": 2.03, "Al188–N286": 2.0, "O193–N286": 1.35, "Al220–N286": 1.93}, "broken_bonds_angstrom": {"Al173–O263": 2.98, "O185–Al255": 2.97, "O193–Al240": 3.25, "O193–Al244": 2.49, "Al196–O234": 2.8, "O267–Al275": 2.48}, "largest_move_of_a_host_atom_angstrom": {"within 5 Å": 1.48, "beyond": 0.72}, "hirshfeld_spins": {"N286": 0.61, "O193": 0.24}, "hyperfine_couplings_MHz": [{"atom": "O193", "isotope": "O-17", "isotropic": -38.7, "principal_values": [-127.0, 3.9, 6.8]}, {"atom": "N286", "isotope": "N-14", "isotropic": 34.0, "principal_values": [-3.4, -1.7, 107.1]}, {"atom": "Al248", "isotope": "Al-27", "isotropic": 27.0, "principal_values": [23.4, 24.0, 33.7]}, {"atom": "Al188", "isotope": "Al-27", "isotropic": -26.2, "principal_values": [-26.8, -26.1, -25.5]}], "localised_orbitals": [{"eV": 2.22, "spin": "down", "filling": 0.0, "share_on_the_near_atoms": 0.96, "largest_shares": {"N286": 0.57, "O193": 0.22}}], "included_correction_for_periodic_images_eV": 0.34, "near_atoms_angstrom": {"N286": [-0.12, -0.01, 0.17], "O193": [-0.78, 0.44, -0.91], "Al188": [1.68, 0.74, 0.61], "Al220": [-0.67, -1.76, 0.77], "Al248": [0.31, 0.39, -2.38], "O221": [1.87, 0.87, -1.62], "O242": [0.98, -2.45, 0.35], "H166": [-1.57, 1.56, 1.73], "O249": [2.91, -0.55, 0.14], "O282": [-0.92, -2.68, -1.0], "O281": [0.35, -1.32, -2.7], "N2": [1.62, 0.78, 2.53], "N5": [-0.63, -1.53, 2.66], "O243": [1.87, 2.54, 0.32], "Al273": [0.86, -2.72, -1.47], "O269": [-2.52, -2.01, 0.7], "Al222": [2.61, -2.17, 0.91], "Al244": [-3.21, 0.84, -1.3], "O277": [-2.39, 2.35, -1.62], "Al240": [-2.26, -2.23, -2.03], "O210": [-3.68, 0.91, 0.39], "O263": [-0.19, 1.47, -3.53], "Al173": [2.01, 2.68, -1.93], "O266": [-3.38, -0.92, -1.67], "O172": [0.61, 3.87, -1.8], "O170": [-1.75, -2.43, -3.71], "O201": [2.27, 2.62, -3.7], "O265": [3.43, 3.54, -1.36], "O237": [-2.84, -3.94, -1.99], "O258": [-4.52, 1.42, -2.33], "Al252": [-1.15, 2.34, -4.68], "Al236": [-5.12, -1.76, -1.73], "O185": [-4.45, -2.44, -3.52], "Al262": [-3.08, -3.6, -4.01], "O175": [4.13, -3.23, -3.8], "Al204": [-4.58, -1.57, -5.12], "Al255": [5.08, -4.02, -5.1], "O177": [3.76, -4.39, -6.15], "O232": [5.73, -2.6, -6.06], "O246": [-5.21, -5.26, -5.33]}}, "change of HSE06's formation energy in a cell of twice the area, eV": 0.24, "higher_forms_without_the_electronic_search": {"HSE06": [{"eV_higher": 0.17, "net_spin_moment_mu_B": 1, "new_bonds_angstrom": {"O185–Al236": 2.05, "Al188–N286": 1.97, "O193–Al220": 1.84, "O193–N286": 1.33, "Al248–N286": 1.92}, "broken_bonds_angstrom": {"Al173–O263": 2.9, "O185–Al255": 2.96, "Al188–O221": 2.42, "O193–Al240": 3.2, "O193–Al244": 2.71, "O193–Al248": 2.75, "Al196–O234": 2.77, "O267–Al275": 2.47}}], "r²SCAN": [{"eV_higher": 0.18, "net_spin_moment_mu_B": 1, "new_bonds_angstrom": {"O185–Al236": 2.05, "Al188–N286": 1.97, "O193–Al220": 1.85, "O193–N286": 1.35, "Al248–N286": 1.92}, "broken_bonds_angstrom": {"Al173–O263": 2.91, "O185–Al255": 2.94, "Al188–O221": 2.43, "O193–Al240": 3.18, "O193–Al244": 2.66, "O193–Al248": 2.75, "Al196–O234": 2.76, "O267–Al275": 2.45}}, {"eV_higher": 0.37, "net_spin_moment_mu_B": 1, "new_bonds_angstrom": {"O185–Al236": 2.14, "Al188–O193": 2.0, "O193–N286": 1.39, "Al220–N286": 1.96, "Al244–N286": 2.25}, "broken_bonds_angstrom": {"Al173–O263": 2.9, "O185–Al255": 2.9, "O193–Al240": 4.11, "O193–Al244": 3.16, "Al196–O234": 2.72}}, {"eV_higher": 0.51, "net_spin_moment_mu_B": 1, "new_bonds_angstrom": {"O185–Al236": 2.08, "Al188–O193": 1.82, "O193–N286": 1.36, "Al220–N286": 1.98, "Al248–N286": 1.96}, "broken_bonds_angstrom": {"Al173–O263": 2.93, "O185–Al255": 2.95, "O193–Al240": 4.57, "O193–Al244": 3.75, "O193–Al248": 2.7, "Al196–O234": 2.71}}, {"eV_higher": 0.69, "net_spin_moment_mu_B": 1, "new_bonds_angstrom": {"H166–N286": 1.03, "Al173–O243": 2.23, "O185–Al236": 2.08, "Al188–N286": 2.09, "O193–N286": 1.48, "Al220–N286": 1.96}, "broken_bonds_angstrom": {"N1–H166": 2.25, "Al173–O263": 2.97, "O185–Al255": 2.92, "O193–Al240": 3.05, "Al196–O234": 2.77}}]}}, {"charge": "+1", "formation_energy_eV": {"HSE06": 4.74, "HISS": 4.46, "r²SCAN": 5.47}, "in_HSE06": {"net_spin_moment_mu_B": 0, "atoms": [{"atom": "N286", "bonds_angstrom": {"O193": 1.525, "Al220": 1.865, "Al188": 1.963}, "bond_angles_degrees": [104.3, 115.9, 124.9], "iao_charge": -0.69}, {"atom": "Al173", "bonds_angstrom": {"O265": 1.783, "O201": 1.795, "O172": 1.825, "O221": 1.853, "O243": 2.233}, "iao_charge": 1.33, "iao_charge_in_the_clean_stack": 1.31}, {"atom": "O263", "bonds_angstrom": {"Al248": 1.664, "Al252": 1.725}, "bond_angles_degrees": [158.0], "iao_charge": -0.93, "iao_charge_in_the_clean_stack": -0.89}, {"atom": "O193", "bonds_angstrom": {"N286": 1.525, "Al248": 1.788, "Al244": 1.942}, "bond_angles_degrees": [103.3, 126.7, 127.7], "iao_charge": -0.57, "iao_charge_in_the_clean_stack": -0.91}, {"atom": "Al240", "bonds_angstrom": {"O282": 1.771, "O266": 1.775, "O237": 1.78, "O170": 1.791}, "bond_angles_degrees": [89.5, 93.8, 103.3, 115.9, 121.5, 125.8], "iao_charge": 1.35, "iao_charge_in_the_clean_stack": 1.33}, {"atom": "Al196", "bonds_angstrom": {"O181": 1.751, "O153": 1.813, "O152": 1.842, "O163": 1.85}, "bond_angles_degrees": [95.5, 102.2, 107.3, 112.4, 115.8, 120.7], "iao_charge": 1.35, "iao_charge_in_the_clean_stack": 1.34}, {"atom": "O234", "bonds_angstrom": {"Al276": 1.742, "Al189": 1.779, "Al209": 1.825}, "bond_angles_degrees": [100.3, 123.1, 131.6], "iao_charge": -0.91, "iao_charge_in_the_clean_stack": -0.89}, {"atom": "O237", "bonds_angstrom": {"Al240": 1.78, "Al195": 1.893, "Al203": 1.975}, "bond_angles_degrees": [93.5, 94.0, 163.9], "iao_charge": -0.89, "iao_charge_in_the_clean_stack": -0.87}], "new_bonds_angstrom": {"Al173–O243": 2.23, "Al188–N286": 1.96, "O193–N286": 1.53, "Al220–N286": 1.86}, "broken_bonds_angstrom": {"Al173–O263": 2.93, "O193–Al240": 3.04, "Al196–O234": 2.53, "O237–Al262": 2.37}, "largest_move_of_a_host_atom_angstrom": {"within 5 Å": 1.06, "beyond": 0.28}, "localised_orbitals": [{"eV": 0.0, "spin": "both", "filling": 1.0, "share_on_the_near_atoms": 0.95, "largest_shares": {"N286": 0.6, "O193": 0.16}}], "included_correction_for_periodic_images_eV": 0.09, "near_atoms_angstrom": {"N286": [-0.38, 0.1, 0.22], "O193": [-1.16, 0.27, -1.08], "Al188": [1.44, 0.75, 0.54], "Al220": [-0.72, -1.66, 0.73], "Al248": [0.13, 0.33, -2.32], "O221": [1.72, 0.88, -1.6], "O242": [0.9, -2.51, 0.35], "H166": [-1.51, 1.47, 1.75], "O249": [2.77, -0.53, 0.15], "O281": [0.35, -1.37, -2.71], "N2": [1.55, 0.79, 2.51], "O282": [-1.02, -2.7, -1.04], "N5": [-0.67, -1.52, 2.66], "O243": [1.84, 2.56, 0.3], "Al273": [0.8, -2.73, -1.46], "O269": [-2.59, -2.0, 0.69], "Al244": [-3.01, 0.83, -1.27], "Al222": [2.53, -2.16, 0.9], "O263": [-0.19, 1.45, -3.5], "Al173": [1.95, 2.69, -1.93], "Al240": [-2.45, -2.32, -2.01], "O266": [-3.61, -1.01, -1.68], "O172": [0.6, 3.92, -1.8], "O170": [-1.85, -2.43, -3.69], "Al195": [-1.27, -4.59, -1.23], "O201": [2.27, 2.63, -3.69], "O265": [3.4, 3.57, -1.38], "Al252": [-1.12, 2.33, -4.66], "O237": [-2.93, -4.03, -1.94], "O181": [-0.8, 3.78, -5.7], "Al209": [-1.72, 5.16, -4.7], "Al203": [-3.95, 5.61, -2.42], "Al196": [-1.05, 3.81, -7.44], "O152": [0.33, 2.76, -8.05], "O234": [-1.57, -5.59, -6.35], "Al276": [-0.33, -4.74, -7.24], "Al189": [-3.33, -5.39, -6.3], "O163": [-2.68, 3.34, -8.16], "O153": [-0.51, 5.32, -8.29]}}, "change of HSE06's formation energy in a cell of twice the area, eV": -0.03, "higher_forms_without_the_electronic_search": {"r²SCAN": [{"eV_higher": 0.2, "net_spin_moment_mu_B": 0, "new_bonds_angstrom": {"N1–N286": 1.59, "H166–N286": 1.02, "Al188–N286": 2.24, "Al220–N286": 2.03}, "broken_bonds_angstrom": {"N1–Ga28": 2.37, "N1–H166": 2.07, "Al173–O263": 2.82, "Al196–O234": 2.56, "Al220–O282": 2.56}}]}}, {"charge": "0", "formation_energy_eV": {"HSE06": 5.19, "HISS": 5.23, "r²SCAN": 5.16}, "in_HSE06": {"net_spin_moment_mu_B": 1, "atoms": [{"atom": "N286", "bonds_angstrom": {"Al188": 1.907, "Al220": 1.91, "Al248": 1.983}, "bond_angles_degrees": [106.4, 117.2, 124.1], "iao_charge": -0.74}], "new_bonds_angstrom": {"Al188–N286": 1.91, "Al220–N286": 1.91, "Al248–N286": 1.98}, "largest_move_of_a_host_atom_angstrom": {"within 5 Å": 0.09, "beyond": 0.03}, "hirshfeld_spins": {"N286": 0.76}, "hyperfine_couplings_MHz": [{"atom": "N286", "isotope": "N-14", "isotropic": 24.8, "principal_values": [-14.0, -14.0, 102.4]}, {"atom": "Al220", "isotope": "Al-27", "isotropic": -36.2, "principal_values": [-37.5, -36.9, -34.2]}, {"atom": "Al248", "isotope": "Al-27", "isotropic": -25.1, "principal_values": [-26.2, -25.8, -23.2]}, {"atom": "Al188", "isotope": "Al-27", "isotropic": -22.7, "principal_values": [-25.6, -24.9, -17.6]}], "localised_orbitals": [{"eV": 2.32, "spin": "down", "filling": 0.0, "share_on_the_near_atoms": 0.95, "largest_shares": {"N286": 0.7}}], "included_correction_for_periodic_images_eV": 0.0, "near_atoms_angstrom": {"N286": [0.0, 0.0, 0.0], "Al188": [1.63, 0.78, 0.61], "Al220": [-0.71, -1.64, 0.66], "Al248": [-0.07, 0.29, -1.96], "O221": [1.85, 0.91, -1.57], "O193": [-1.79, -0.16, -1.9], "O242": [0.89, -2.51, 0.34], "H166": [-1.57, 1.58, 1.71], "O249": [2.82, -0.56, 0.2], "O281": [0.41, -1.31, -2.66], "O282": [-1.05, -2.68, -1.05], "N5": [-0.69, -1.49, 2.61], "N2": [1.58, 0.81, 2.57], "Al273": [0.78, -2.73, -1.48], "O243": [1.84, 2.59, 0.44], "O269": [-2.62, -1.93, 0.65], "Al222": [2.51, -2.17, 0.9]}}, "change of HSE06's formation energy in a cell of twice the area, eV": 0.0}, {"charge": "−1", "formation_energy_eV": {"HSE06": 6.53, "HISS": 7.07, "r²SCAN": 5.94}, "in_HSE06": {"net_spin_moment_mu_B": 0, "atoms": [{"atom": "N286", "bonds_angstrom": {"H166": 1.026, "Al188": 1.901, "Al220": 1.923, "Al248": 1.987}, "bond_angles_degrees": [103.4, 104.3, 106.9, 110.5, 113.3, 118.4], "iao_charge": -1.0}, {"atom": "N1", "bonds_angstrom": {"Ga16": 1.873, "Ga17": 1.876, "Ga28": 1.884}, "bond_angles_degrees": [111.9, 112.3, 113.4], "iao_charge": -0.92, "iao_charge_in_the_clean_stack": -0.82}, {"atom": "H166", "bonds_angstrom": {"N286": 1.026}, "iao_charge": 0.3, "iao_charge_in_the_clean_stack": 0.3}], "new_bonds_angstrom": {"H166–N286": 1.03, "Al188–N286": 1.9, "Al220–N286": 1.92, "Al248–N286": 1.99}, "broken_bonds_angstrom": {"N1–H166": 2.52}, "largest_move_of_a_host_atom_angstrom": {"within 5 Å": 1.65, "beyond": 0.04}, "localised_orbitals": [{"eV": 0.84, "spin": "both", "filling": 1.0, "share_on_the_near_atoms": 0.64, "largest_shares": {"N1": 0.6}}], "included_correction_for_periodic_images_eV": 0.09, "near_atoms_angstrom": {"N286": [-0.11, 0.14, 0.06], "H166": [-0.81, 0.78, 0.47], "Al220": [-0.69, -1.59, 0.68], "Al188": [1.6, 0.77, 0.6], "Al248": [-0.09, 0.31, -1.92], "O221": [1.84, 0.9, -1.57], "O193": [-1.81, -0.17, -1.93], "O242": [0.88, -2.49, 0.34], "O249": [2.81, -0.57, 0.19], "O281": [0.41, -1.29, -2.64], "O282": [-1.05, -2.69, -1.06], "N5": [-0.68, -1.49, 2.62], "N2": [1.59, 0.8, 2.57], "Al273": [0.78, -2.73, -1.47], "O243": [1.84, 2.59, 0.44], "O269": [-2.61, -1.92, 0.64], "Al222": [2.51, -2.17, 0.91], "N1": [-1.56, 1.58, 2.73], "Ga17": [0.19, 2.07, 3.22], "Ga16": [-1.98, -0.15, 3.31], "Ga28": [-2.85, 2.85, 3.24]}}, "change of HSE06's formation energy in a cell of twice the area, eV": 0.03, "higher_forms_without_the_electronic_search": {"r²SCAN": [{"eV_higher": 0.26, "net_spin_moment_mu_B": 0, "new_bonds_angstrom": {"Al188–N286": 1.83, "Al220–N286": 1.82, "Al248–N286": 1.88}}, {"eV_higher": 1.38, "net_spin_moment_mu_B": 0, "new_bonds_angstrom": {"H166–N286": 1.02, "Al188–N286": 1.91, "Al220–N286": 1.92, "Al248–N286": 1.97}, "broken_bonds_angstrom": {"N1–H166": 4.5}}, {"eV_higher": 1.44, "net_spin_moment_mu_B": 0, "new_bonds_angstrom": {"Al188–N286": 1.96, "Al220–N286": 1.94, "Al244–N286": 1.98, "Al248–N286": 2.05}, "broken_bonds_angstrom": {"Al182–O239": 2.44, "O237–Al240": 2.49, "Al244–O258": 2.95, "Al244–O266": 3.2}}]}}], "to_add_to_HSE06's_formation_energies_eV": {"with O from amorphous Al₂O₃ that is in equilibrium with the element Al": -5.0}, "HSE06's levels beyond that range, without the electronic search, eV": {"+5/+4": -1.11}, "charges_tried_and_not_held": {"r²SCAN": {"+5": "a hole lay in the stack's own filled states, wholly or in part", "+4": "the charge or a change of bonds went elsewhere in the stack", "+3": "a hole lay in the stack's own filled states, wholly or in part"}}, "agreement_of_the_functionals": {"formation_energies_of_one_sign": "6 of 6"}, "run_times": ["r²SCAN relaxation in our DFT code (285 atoms): 55 s on 16 vCPUs (AMD EPYC).", "search of the defect's forms with the learned potential PET-MAD, 2 runs (285 atoms): 208 to 269 s each on 16 vCPUs (AMD EPYC, Intel Xeon).", "r²SCAN single point with a search for lower states in our DFT code (285 atoms): 111 s on 16 vCPUs (AMD EPYC).", "r²SCAN rough single points on the proposed forms in our DFT code, 4 runs (285 atoms): 95 to 238 s each on 16 vCPUs (AMD EPYC 9755, Intel Xeon, Intel Xeon 6975P-C).", "r²SCAN relaxation in our DFT code, 31 runs (285 atoms): 11 to 40 s each on one H100.", "relaxations with a learned potential, and not DFT, 8 runs (285 atoms): 8 to 17 s each on one shared H100.", "r²SCAN single point with a search for lower states in our DFT code, 4 runs (285 atoms): 13 to 20 s each on one H100.", "HSE06 relaxation in our DFT code (285 atoms): 322 s on 16 vCPUs (AMD EPYC).", "HSE06 single point with a search for lower states in our DFT code (285 atoms): 36 s on one H200.", "HSE06 relaxation in our DFT code, 19 runs (285 to 570 atoms): 15 to 122 s each on one H100.", "HSE06 single point with a search for lower states in our DFT code, 12 runs (285 atoms): 36 to 108 s each on one H100.", "HISS single point with a search for lower states in our DFT code, 6 runs (285 atoms): 51 to 129 s each on one H100.", "HISS single point with a search for lower states in our DFT code (285 atoms): 59 s on one H200.", "TASK single point with a search for lower states in our DFT code, 6 runs (285 atoms): 13 to 72 s each on one H100.", "TASK single point with a search for lower states in our DFT code (285 atoms): 141 s on 16 vCPUs (AMD EPYC).", "HSE06 relaxation in our DFT code (570 atoms): 31 s on one H200."]}